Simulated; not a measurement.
{"formula": "La2Cu7Al", "space_group": "P-4m2", "property": "orbital make-up of the electronic states", "method": {"name": "r²SCAN, with Löwdin's projections of the states", "program": "our DFT code", "known_error": "In our tests on 61 crystals, our DFT code and VASP agreed within 0.05 eV on a centre and 1 point on a share nine times in ten, but another choice of orbitals often changes a share by 10 to 60% of itself, and typically moves a centre by 0.1 eV, or by 0.3 for an early metal's d and 0.7 for a metal's p."}, "notes": ["Our DFT code projects the states on free atoms' orbitals, made orthogonal by Löwdin's method, and our own script averages over energy, so counts and shares are approximate.", "A shell's centre is the mean energy of the middle 80% of its filled states, over all its element's atoms, and its marks are the means around their 10% and 90% points. Its count includes its share of the bonds, so a formally empty shell has one too.", "Energies are from the Fermi level, and states are counted down to −12 eV, or −17 for La 5d and Al 3p. A shell may have gaps between its marks, so its centre is a mean and needn't be a level. Weight in a distant band can pull a mark far out, and the centre too.", "Densities of states are of both spins, and are converged to about 5%, except beside narrow peaks and in dips. Those at the Fermi level are averaged over about 0.1 eV, so beside a steep edge they take in its tail.", "The rest of the states lies in shells that aren't named, such as most elements' outer s, or in no orbital, as between the atoms. Most metals' empty p shells aren't projected on, so their neighbours' counts and shares take in part of that weight.", "The d shell of La is wide enough to take in part of the neighbours' states, so its weight in the filled states and at the Fermi level can be too high.", "The f shell of La is empty in the free atom, so its count is mixed in from other states, and its weight in the filled states and at the Fermi level depends much on the projection."], "structure": {"cell": {"a": 4.141, "c": 10.135}, "sites": [["La", "2g", 0, 0.5, 0.2431], ["Cu", "1a", 0, 0, 0], ["Cu", "1b", 0.5, 0.5, 0], ["Cu", "1c", 0.5, 0.5, 0.5], ["Cu", "2g", 0, 0.5, 0.6329], ["Cu", "2g", 0, 0.5, 0.8747], ["Al", "1d", 0, 0, 0.5]], "relaxed_in": "r²SCAN", "starting_structure": "a calculated one from the Alexandria database"}, "values": {"filled_shells": {"La 5d": {"electrons_per_atom": 2.4, "centre_eV": -2.48, "lower_mark_eV": -5.3, "upper_mark_eV": -0.3}, "La 4f": {"electrons_per_atom": 0.2, "centre_eV": -1.93, "lower_mark_eV": -4.1, "upper_mark_eV": -0.2}, "Cu 3d": {"electrons_per_atom": 9.7, "centre_eV": -3.16, "lower_mark_eV": -4.1, "upper_mark_eV": -2.1}, "Al 3p": {"electrons_per_atom": 2.5, "centre_eV": -2.69, "lower_mark_eV": -5.5, "upper_mark_eV": -0.3}}, "states_at_the_fermi_level_per_eV_per_atom": 0.5, "mean_states_per_eV_per_atom_in_ranges_from_the_fermi_level": {"−1.5 to 0 eV": 0.45, "−0.3 to 0 eV": 0.5, "0 to 0.3 eV": 0.51, "0 to 1.5 eV": 0.61}, "shares_at_the_fermi_level_percent": {"La 5d": 35, "Al 3p": 16, "Cu 3d": 12, "La 4f": 4, "the rest": 33}, "states_at_the_fermi_level_per_eV_per_atom_of_its_element": {"La 5d": 0.87, "La 4f": 0.1, "Cu 3d": 0.089, "Al 3p": 0.81}}, "ground_state": {"method": "r²SCAN", "program": "our DFT code", "energy_above_hull_meV_per_atom": 65, "magnetic_order": "none"}, "notes_on_the_results": {"notes": ["Within 1.5 eV of the Fermi level the density of states, per eV and atom and averaged over about 0.1 eV, is highest (0.82) at +0.85 eV. It stays above half of that from −0.47 to +1.23 eV. Within 1.5 eV of the Fermi level it is lowest (0.39) at −0.60 eV."]}, "run_times": {"this_property": ["Our DFT code, r²SCAN single point with density of states (10 atoms, 324 k-points, 1,792-point k-mesh for the density of states): 38 s on 16 vCPUs (AMD EPYC)."]}}